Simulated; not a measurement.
{"formula": "AgSO3F", "space_group": "P2_1", "property": "Seebeck coefficient against doping and temperature", "of": {"carriers": "holes"}, "method": {"name": "Boltzmann equation at a constant relaxation time, on HSE06's bands with spin–orbit coupling, as our own script fitted them to its levels and r²SCAN's", "program": "The DFT code and BoltzTraP2 26.3.1", "known_error": "In our only tests with gaps over 1 eV in r²SCAN, on three oxides and TiCoSb, whose gaps reach 2.2 eV, it fell short of all 14 measured coefficients, typically by a third. Our checks add no k-points between the lines that a note describes, so a value can occasionally be off by several times what they show, above all where many bands cross near an edge, as in a supercell."}, "notes": ["Each mass is that of one parabolic band with as many holes and the same conductivity or Seebeck coefficient.", "The values without an axis are for grains of all orientations side by side. In so low a symmetry the axes are the conductivity's principal ones, which are found anew at each doping and temperature.", "While one sign of carrier conducts, the coefficient depends on how the relaxation time changes with energy, and not on its length. The second set of values has scattering in proportion to the density of states, which in doped crystals missed measurements by more, nearly always falling short, and sometimes had the wrong sign.", "The highest power factor is sought among the dopings of 10¹⁷ to 10²¹ per cm³ that give the coefficient the carriers' own sign, and leave the Fermi level within 0.5 eV of the gap.", "Doping only moves the Fermi level in the static crystal's bands, which is crude at 10²¹ per cm³. Phonon drag and polarons are left out, and whether the crystal can be so doped or so heated isn't calculated.", "The remaining notes are on the crystal's structure and ground state.", "r²SCAN puts Cu's and Ag's filled d levels too high, so such a compound's gap is typically 0.8 to 1.5 eV too narrow, and can close."], "values": {"net_doping_per_cm3": [1e+18, 1e+19, 1e+20, 1e+21], "seebeck_coefficient_microvolt_per_K": {"300 K": [708, 509, 311, 114], "600 K": [760, 562, 363, 164], "900 K": [786, 588, 389, 189]}, "seebeck_coefficient_with_scattering_by_density_of_states_microvolt_per_K": {"300 K": [698, 499, 300, 89], "600 K": [734, 536, 336, 133], "900 K": [763, 564, 366, 165]}, "seebeck_coefficient_by_axis_microvolt_per_K": {"best conducting": {"300 K": [705, 506, 308, 114], "600 K": [759, 561, 362, 164], "900 K": [784, 586, 387, 186]}, "second": {"300 K": [717, 519, 320, 117], "600 K": [764, 565, 366, 166], "900 K": [791, 593, 394, 195]}, "third": {"300 K": [694, 495, 297, 104], "600 K": [748, 549, 351, 152], "900 K": [780, 581, 382, 184]}}, "conductivity_over_relaxation_time_1e18_per_ohm_m_s": {"300 K": [0.0062, 0.062, 0.62, 5.9], "600 K": [0.005, 0.05, 0.49, 4.5], "900 K": [0.0037, 0.037, 0.37, 3.3]}, "conductivity_over_relaxation_time_by_axis_1e18_per_ohm_m_s": {"best conducting": {"300 K": [0.013, 0.13, 1.3, 12], "600 K": [0.01, 0.1, 1.0, 9.1], "900 K": [0.0075, 0.075, 0.75, 6.8]}, "second": {"300 K": [0.005, 0.05, 0.5, 5.1], "600 K": [0.0042, 0.042, 0.41, 3.8], "900 K": [0.0032, 0.032, 0.32, 2.9]}, "third": {"300 K": [0.0008, 0.008, 0.079, 0.69], "600 K": [0.00057, 0.0057, 0.057, 0.49], "900 K": [0.00041, 0.0041, 0.041, 0.36]}}, "fermi_level_below_the_valence_band_top_eV": {"300 K": [-0.16, -0.1, -0.04, 0.04], "600 K": [-0.37, -0.25, -0.13, 0.01], "900 K": [-0.59, -0.41, -0.23, -0.04]}, "conductivity_mass_in_electron_masses": {"300 K": [4.6, 4.6, 4.6, 4.8], "600 K": [5.7, 5.7, 5.7, 6.3], "900 K": [7.6, 7.6, 7.7, 8.5]}, "seebeck_mass_in_electron_masses": {"300 K": [5.3, 5.2, 5.1, 4.2], "600 K": [3.9, 3.9, 3.9, 3.5], "900 K": [3.2, 3.2, 3.2, 2.9]}, "highest_power_factor_over_relaxation_time_1e10_W_per_m_K2_s": {"300 K": 8.9, "600 K": 12, "900 K": 12}, "doping_at_that_power_factor_per_cm3": {"300 K": 5e+20, "600 K": 7e+20, "900 K": 9e+20}, "seebeck_coefficient_at_that_power_factor_microvolt_per_K": {"300 K": 175, "600 K": 191, "900 K": 199}, "gap_of_these_bands_eV": 4.35}, "structure": {"cell": {"a": 5.402, "b": 8.205, "c": 7.57, "beta": 94.94}, "sites": [["Ag", "2a", 0.2074, 0, 0.1942], ["Ag", "2a", 0.2076, 0.5253, 0.2227], ["S", "2a", 0.2742, 0.2844, 0.6511], ["S", "2a", 0.3231, 0.7619, 0.8228], ["O", "2a", 0.0593, 0.2676, 0.7523], ["O", "2a", 0.2156, 0.6151, 0.8896], ["O", "2a", 0.2201, 0.9144, 0.8791], ["O", "2a", 0.2632, 0.4164, 0.5261], ["O", "2a", 0.4067, 0.2599, 0.1705], ["O", "2a", 0.488, 0.7646, 0.2457], ["F", "2a", 0.2396, 0.7582, 0.6177], ["F", "2a", 0.2587, 0.1233, 0.5315]], "relaxed_in": "r²SCAN", "starting_structure": "a calculated one from the Materials Project"}, "ground_state": {"method": "r²SCAN", "program": "dft", "energy_above_hull_meV_per_atom": 0, "magnetic_order": "none"}, "notes_on_the_results": {"notes": ["The bands are r²SCAN's, corrected by a fit to HSE06's own levels at 36 k-points. Near the edges the fit misses a point that is left out of it by about 1 meV, on average.", "The bands have a gap of 4.35 eV, against a gap of 2.90 eV in r²SCAN with spin–orbit coupling.", "Within 0.3 eV of their top, the valence bands have maxima at the zone-boundary point k = (0.5, 0, 0) (one valley) and at the zone-boundary point k = (0.5, 0, −0.5) (one valley, 0.09 eV lower). Here k is in the reciprocal axes of the conventional cell. Valleys with a barrier of under 15 meV between them count as one. Where two bands cross, the interpolation can make the crossing look like a valley.", "The sums count the calculated bands' states within 1.2 eV of the band edges, with BoltzTraP2's limit on the Fermi function's argument (fd._FD_XMAX) set to 60. For the second set, our script finds the mean squared velocity at each energy in bins of 0.005 meV, on up to eight randomly shifted k-meshes.", "BoltzTraP2 interpolated the bands from 648 k-points that symmetry leaves distinct, and misses further points near the edges by about 1 meV. The crystal's lattice planes lie up to 8.2 Å apart, so each k-point near a band edge was put on a line of 12 across the zone, at right angles to those planes. As a check, the sums were repeated with lines of half as many, and with a Fourier series that is smoother from one line to the next, each time with other random shifts. That changes the given tables of Seebeck coefficients and conductivities by 3% or less, with a coefficient's size taken as at least 86 μV/K and at most 500."]}, "run_times": {"this_property": ["r²SCAN+SOC single point with band energies, 5 runs (24 atoms, 36 k-points): from 27 s (bands at 6 k-points) to 73 s (bands at 42 k-points) on 16 vCPUs, summing to 4.8 min.", "Gaussian-process model of a hybrid's correction to the bands, 3 runs: 2 s each on 4 vCPUs (AMD EPYC), summing to 6 s.", "HSE06+SOC single point with band energies, 4 runs (24 atoms, 12 k-points, light settings): from 81 s (bands at 6 k-points) to 3.1 min (bands at 9 k-points) on 32 vCPUs, summing to 9.1 min.", "r²SCAN+SOC single point with band energies, 7 runs (24 atoms, 36 k-points): from 83 s to 5.2 min (both of those: bands at 70 k-points) on 16 vCPUs (Intel Xeon), summing to 22 min.", "BoltzTraP2, band interpolation and Boltzmann transport, 3 runs (24 atoms, 28 bands): from 30 s (648 irreducible k-points) to 33 s (385 irreducible k-points) on 4 vCPUs (Intel Xeon), summing to 96 s.", "BoltzTraP2, band interpolation and search for valleys (24 atoms, 28 bands, 165 irreducible k-points): 3 s on 4 vCPUs (Intel Xeon).", "Together these used 12 vCPU-hours."]}}